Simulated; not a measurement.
{"formula": "BaCu2Ge3O9·H2O", "space_group": "Cmcm", "property": "refractive index and optical absorption", "method": {"name": "r²SCAN by independent particles, moved to HSE06's gap, without excitons, local fields, phonons or spin–orbit coupling", "program": "dft", "known_error": "We have no test on magnets, and in our tests on 54 other crystals with direct gaps over 1.2 eV, it missed the refractive index measured below the gap by 3% on average."}, "notes": ["In a magnet one shift for all transitions is crude, and those within an ion's own shell, which colour many such crystals, are missing.", "The onsets share the error of HSE06's gap. In our tests on nine magnetic oxides of copper, HSE06's gap was always wider than the measured one, by 1.4 eV on average.", "Coordinates of k are in the reciprocal axes of the conventional cell.", "The remaining notes are on the crystal's structure and ground state.", "A non-collinear magnetic order, of which none was calculated, may be lower.", "r²SCAN can choose the wrong magnetic order, or give one to a crystal that really has none."], "caution": "The crystal's structure or ground state is in some doubt; see the notes after the results.", "values": {"refractive_index_at_long_wavelengths": 1.81, "electronic_permittivity": 3.29, "refractive_index_at_589_nm": 1.84, "refractive_index_at_589_nm_by_polarisation": {"along a": 1.87, "along b": 1.86, "along c": 1.81}, "birefringence_at_long_wavelengths": 0.048, "birefringence_at_589_nm": 0.058, "abbe_number": 33, "onset_of_direct_absorption_at_1_per_μm_eV": 3.78, "onset_above_band_gap_eV": 0.04, "onset_of_direct_absorption_at_10_per_μm_eV": 4.93, "direct_absorption_at_589_nm_per_μm": 0, "efficiency_of_an_ideal_solar_cell_0.5_μm_thick_by_direct_absorption_percent": 0.3}, "structure": {"cell": {"a": 5.59, "b": 11.025, "c": 13.626}, "sites": [["Ba", "4c", 0, 0.1681, 0.25], ["Cu", "8d", 0.25, 0.25, 0], ["Ge", "4a", 0, 0, 0], ["Ge", "8f", 0, 0.4708, 0.1229], ["O", "4c", 0, 0.4458, 0.25], ["O", "4c", 0, 0.7588, 0.25], ["O", "8f", 0, 0.1523, 0.556], ["O", "8f", 0, 0.3187, 0.0845], ["O", "16h", 0.2418, 0.0531, 0.0934], ["H", "8f", 0, 0.1903, 0.6906]], "relaxed_in": "r²SCAN", "starting_structure": "a calculated one from the Materials Project"}, "ground_state": {"method": "r²SCAN", "program": "dft", "energy_above_hull_meV_per_atom": 0, "magnetic_order": "ferromagnetic", "kind_of_order_is_decided_in_this_method": false}, "notes_on_the_results": {"notes": ["Every transition is moved up by 1.78 eV, which makes the least direct gap 3.78 eV, as in HSE06. The band gap in HSE06 is 3.74 eV, and without a phonon or the flip of a spin nothing is absorbed between the two.", "The transition across r²SCAN's least direct gap, at a point near k = (0.43, 0.08, 0), is weak: its Kane energy 2|p|²/m is 0.14 eV, as a mean over polarisations (0.00 along a, 0.43 along b and 0.00 along c). That is summed over the 2 transitions within about 0.03 eV of the lowest. No transition at that point up to 3.0 eV higher has a mean Kane energy of 1 eV.", "Some polarisation reaches 1 per μm at 3.78 eV, and at 3.88 eV all of them do, a spread of 0.10 eV. By axis, it is first reached at 3.83 eV along a, 3.78 eV along b and 3.88 eV along c.", "Up to 11 eV, the mean ε₂, smoothed by 0.1 eV, has peaks of 0.66 at 4.0 eV, 0.84 at 5.0 eV, 2.0 at 7.2 eV and 2.1 at 8.7 eV.", "The remaining notes are on the crystal's structure and ground state.", "The magnetic order is undecided, since the lowest states are too close to rank with confidence.", "Without a U, the gap in r²SCAN of a compound with moments on an open d shell can be several times too narrow."]}, "run_times": {"this_property": ["HSE06 single point with band energies (36 atoms, 24 k-points, bands at 5 k-points, spin-polarised): 1.7 min on 16 vCPUs (AMD EPYC).", "r²SCAN single point with independent-particle optics (36 atoms, 144 k-points, 260 bands, k·p interpolation between the k-points, spin-polarised): 2.3 min on 16 vCPUs (AMD EPYC).", "r²SCAN single point with independent-particle optics (36 atoms, 144 k-points, 1 k-point for the optics, 59 empty bands, spin-polarised): 87 s on 16 vCPUs (AMD EPYC).", "Together these used 88 vCPU-minutes."]}}